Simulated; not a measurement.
{"formula": "LaNiRhGa", "space_group": "R3m", "property": "optical response and colour of a metal", "method": {"name": "r²SCAN", "program": "dft", "known_error": "In our tests on 21 metals, its reflectance near 633 nm missed the measured one by 4 percentage points in the median, but by 19 to 28 in copper, TiN and AuAl₂, and in an earlier test by 38 in VN."}, "notes": ["The spectrum is that of independent particles, without local fields or spin–orbit coupling. The free electrons' damping isn't calculated, but taken as 0.1 eV. The transitions between bands are smeared by 0.1 eV, and their lifetimes, which would smooth peaks and dips, are left out.", "A reflectance is a flat surface's at normal incidence, and the colour is that of its mirror reflection in daylight. They and ε are means over polarisations. The film is free-standing and has that mean ε, and the sunlight is AM1.5G. The sphere is far smaller than the wavelength, and a value for a range is a mean over photon energy. The dip is the lowest clear local minimum from 390 to 750 nm, and its place is only rough.", "r²SCAN misplaces the f levels of La, so the transitions from or to them are unreliable.", "The lowest plasmon is taken as the first energy at which ε₁ rises through zero with an ε₂ under 2, or under 5 if that zero is sharp. The strongest peak of energy loss can lie far higher. Over 8 eV ε₁ often grazes zero, so the plasmon can be many eV wide, and another zero could have counted. Its energy hasn't been tested against measurement."], "structure": {"cell": {"a": 4.262, "c": 14.633}, "sites": [["La", "3a", 0, 0, 0], ["Ni", "3a", 0, 0, 0.1937], ["Rh", "3a", 0, 0, 0.7971], ["Ga", "3a", 0, 0, 0.498]], "relaxed_in": "r²SCAN", "starting_structure": "a calculated one from the Alexandria database"}, "values": {"unscreened_plasma_energy_of_free_electrons_eV": 3.93, "least_unscreened_plasma_energy_over_polarisations_eV": 3.01, "polarisation_of_plasmon_and_onset": "across c", "lowest_plasmon_eV": 12.23, "interband_onset_eV": null, "reflectance_percent": {"450 nm": 51, "550 nm": 60, "633 nm": 55, "650 nm": 54}, "permittivity_at_633_nm": {"ε1": 0.65, "ε2": 23}, "dip_in_reflectance": {"wavelength_nm": 670, "reflectance_percent": 54}, "interband_ε2": {"0.5 eV": 73, "0.75 eV": 53, "1 eV": 29, "1.25 eV": 22, "1.5 eV": 21, "2 eV": 23, "3 eV": 14, "5 eV": 5.1}, "colour_CIELAB": {"L*": 81, "a*": -3, "b*": 6, "C*": 7}, "sunlight_absorbed_by_an_opaque_piece_percent": 40, "daylight_through_a_10_nm_film_percent": 23, "width_of_hyperbolic_range_eV": 0.0, "absorption_of_a_small_sphere_in_water_um2_per_um3": {"400 to 700 nm": 16, "700 to 1350 nm": 5.7}, "mean_interband_ε2_from_800_to_2500_nm": 37}, "ground_state": {"method": "r²SCAN", "program": "dft", "energy_above_hull_meV_per_atom": 49, "magnetic_order": "none"}, "notes_on_the_results": {"notes": ["The free electrons' plasma energy is 3.93 eV (4.3 across c and 3.0 along c). The plasmon is given for light polarised across c, where the crystal conducts best. With the transitions between bands, the lowest plasmon lies at 12.23 eV, where that polarisation's ε₁ rises through zero and ε₂, with the free electrons' part, is 1.1. By axis, the lowest plasmons are: none under 8 eV across c and 6.26 eV (a zero at 1.09 eV is too damped) along c.", "For light polarised across c, the ε₂ of the transitions between bands is already over 1 at 0.3 eV, the lowest energy that is looked at, so no onset is given. A clear window, in which it stays under 1 just above the plasmon, is looked for only where the plasmon lies under 5 eV.", "At 633 nm, by axis, ε is −2.0 + 23i across c and 5.9 + 21i along c. Depending on the polarisation, it reflects 58% across c and 51% along c, a contrast of 7 points.", "The absorption of a small sphere of it in water has no strong, clear peak between 0.5 and 5 eV, but rises to 98 μm² per μm³ by 5 eV. The sphere's plasmon needs ε₁ near −3.5 and a small ε₂.", "From 1.10 eV to 3.00 eV, ε₁ is negative for one polarisation and positive for another, and that is the widest of several such stretches. But to count as hyperbolic it has to be larger in size than ε₂ in both, and no such range is 0.05 eV wide. Within that stretch it comes nearest at 1.52 eV, where ε is −8.3 + 23i across c and 7.8 + 18i along c."]}, "run_times": {"this_property": ["r²SCAN single point with independent-particle optics (4 atoms, 700 k-points, 175-point k-mesh for the optics, 75 bands, k·p interpolation between the k-points): 37 s on 4 vCPUs (AMD EPYC)."]}}